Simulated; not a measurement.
{"formula": "Sr2NF", "space_group": "Fd-3m", "property": "point defect", "of": {"defect": "N on F's site"}, "method": {"name": "r²SCAN supercell at one k-point, searched from several starting structures in PBEsol, relaxed in VASP, given its energies by single points in our DFT code, corrected for its size, and set against HSE06's band edges", "program": "VASP 6.6.1 for the supercells' structures, with our DFT code for their energies, our DFT code for the band edges and the permittivity, and pydefect 0.10.1 for the correction", "known_error": "This sort of defect wasn't checked systematically, but donors' levels deeper than 0.1 eV were 0.4 eV from measured ones on average, and anion vacancies' 0.6 eV, and localised holes were up to 0.8 eV too deep; formation energies were 0.5 eV off for Schottky and Frenkel pairs, nearly all in halides, and a like calculation of neutral oxygen vacancies was 0.8 eV off. Those tests were made without one rule that is used here: a carrier that lies mostly on two atoms is counted as deep, however far they are from the defect. All those tests but the oxygen vacancies' had VASP's energies for the supercells, and not our DFT code's. The cells weren't relaxed again in our DFT code, which would usually change the energies only slightly. A capture's relaxation and emission peak are more sensitive to that."}, "notes": ["Charges from 0 to −2 were calculated, in a supercell of 64 atoms whose images lie 10.6 Å apart. There, at one mean-value k-point, away from Γ, VASP relaxed seven defect structures with PBEsol, and then, with r²SCAN, the best at each charge that the defect held. A relaxation stops, often at its first step in the second functional, once it is predicted to gain under 4 meV more in the first or 8 meV in the second, and that gain is counted. One that runs out of steps may have up to 50 meV left. The size correction (after Kumagai and Oba) uses a static permittivity of 21.", "Each charge's spin was chosen in PBEsol, at a k-point that splits degenerate levels, so a higher one may be the true one. Only the nearest neighbours are listed, so longer bonds may be left out. HSE06 often makes so wide a gap too narrow, by a few tenths of an eV or, in the widest, by over 2 eV, so levels may lie further from one edge or both than is given, and one just inside the true gap may be missed. The edges' error also passes into the formation energies of charged states, and of those with a shallow or localised carrier.", "The remaining notes are on the crystal's structure and ground state.", "The gap in r²SCAN is typically 20 to 30% too narrow, by our tests."], "caution": "Some of these results are doubtful; see the notes after them.", "structure": {"origin_choice": 2, "cell": {"a": 10.644}, "sites": [["Sr", "32e", 0.2411, 0.2411, 0.2411], ["N", "16c", 0, 0, 0], ["F", "16d", 0.5, 0.5, 0.5]], "relaxed_in": "r²SCAN", "starting_structure": "a calculated one from the Open Quantum Materials Database"}, "values": {"host_band_gap_eV": 2.45, "stable_charges": [0, -1, -2], "further_charges_may_be_stable": true, "transition_levels": [{"charges": "0/-1", "above_valence_band_eV": null, "below_conduction_band_eV": null}, {"charges": "-1/-2", "above_valence_band_eV": 1.29, "below_conduction_band_eV": 1.16, "kind": "hole localised at the defect"}], "formation_energy_with_fermi_level_at_valence_band_top_eV": {"0": null, "-1": 2.46, "-2": 3.75}, "formation_energy_with_fermi_level_in_mid_gap_eV": 1.24, "growth_for_these_energies": {"favours_the_defect": "most", "chemical_potentials_from_elements_at_0_K_eV": {"N": -1.03, "F": -6.23}, "in_equilibrium_with": ["N₂ gas at 1000 K and 1 bar", "solid Sr₂N from the Materials Project"]}, "opposite_growth": {"chemical_potentials_from_elements_at_0_K_eV": {"N": -1.53, "F": -6.23}, "in_equilibrium_with": ["solid SrF₂ from the Materials Project", "solid Sr₂N from the Materials Project"], "adds_to_formation_energy_eV": 0.51}, "unpaired_electrons": {"0": 2, "-1": 1, "-2": 0}, "capture_of_a_carrier": {"charge_before": -1, "captures": "electron", "zero_phonon_line_eV": 1.16, "relaxation_energy_eV": 0.53, "mean_phonon_energy_meV": 41, "huang_rhys_factor": 12.7, "classical_barrier_to_nonradiative_capture_eV": 0.19, "emission_peak_if_radiative_eV": 0.63, "emission_width_at_300_K_eV": 0.43}}, "ground_state": {"method": "r²SCAN", "program": "our DFT code", "energy_above_hull_meV_per_atom": 0, "magnetic_order": "none"}, "notes_on_the_results": {"notes": ["Aligned by the mean electrostatic potential, HSE06's valence-band top lies 0.51 eV below r²SCAN's, and its conduction-band bottom 0.18 eV above r²SCAN's, whose gap is 1.76 eV with the supercell's settings. Unless it is said below, a deep level stays put while those edges move, so its depth changes by that edge's shift.", "The formation energies and levels are from single points in our DFT code with r²SCAN, at the same k-point, on the structures that VASP relaxed: the perfect cell's and the defect's at charges of 0, −1 and −2, and also as the trapped hole distorts it. The elements' energies are our DFT code's too, as the chemical potentials are. The structures, the spins, the orbitals that decide which states count and the relaxation that follows a capture are VASP's. So are r²SCAN's own gap and band edges above, and the energy by which the perfect crystal traps a carrier, which therefore compares only roughly with the energies here.", "The level (0/−1) isn't settled, since if the localised hole comes out too deep, it comes out too near the valence band. The crossing (0/−2) doesn't depend on that, and lies 1.01 eV above the valence-band top. At the level (−1/−2) the hole is localised on a single N (one with 6 Sr neighbours). Its energy is taken from the orbital that it empties, in the distorted cell with that orbital filled, since r²SCAN would spread it out, and moves with the valence-band top from r²SCAN to HSE06. It isn't clear whether one of its orbitals shifts with a band edge from r²SCAN to HSE06, which leaves its donor level unsettled.", "At a charge of −2, it has 6 Sr at 2.63 Å, where F had 6 Sr at 2.76 Å. At a charge of 0, with two unpaired electrons and 70% of the atoms' spin on two N, it has 6 Sr at 2.65 to 2.69 Å, where F had 6 Sr at 2.76 Å. At a charge of −1 the defect has the localised hole. 63% of its orbital is on one N, with 14% in all on two more N, up to 5.3 Å away. The first N's 6 bonds to Sr, of 2.63 Å, lengthen by 0.05 Å.", "At a charge of −1 the defect can capture an electron from the conduction-band bottom, which frees 1.16 eV. The atoms then move, by 1.5 amu^½ Å in mass-weighted distance, and give 0.53 eV to phonons, so the emission peaks at 0.63 eV. Of that relaxation, 0.31 eV is the correction for the cell's size, mostly for the ions' polarisation beyond it. The motion and its forces are only those within the cell. By the forces that set off that motion, the phonons' mean energy is 41 meV, and so the Huang–Rhys factor is 13. That makes the band 0.35 eV wide at half its height in the cold, and 0.43 eV at 300 K. The two states' parabolas cross 0.19 eV up, which is the classical barrier to capture without light. Any error in HSE06's gap passes into these energies. Stiff modes rule the phonons' mean energy, so the Huang–Rhys factor is a lower bound. In our tests in GaN, this method's emission peaks were 0.15 to 0.9 eV too low.", "No run was made at a positive charge, since the search stops where PBEsol shows no level of the defect's own for more holes, so such a state isn't ruled out. For the charge of 0, each of two holes has 60% or 62% of its orbital on two atoms, led by one of the host's N atoms 5.3 Å from the defect or by the defect's own N. So it is counted as deep, and isn't moved with the valence-band top. Its level is fairly near that band, though, and it may really follow part of that move.", "By this method a hole also traps itself in the perfect crystal, by 0.45 eV, so no more than the rest of its depth binds it to the defect.", "These numbers aren't settled, and are only for information. With the Fermi level at the valence-band top, the formation energy came out at 1.74 eV at a charge of 0. Counted from the valence-band top, the runs put the level (0/−1) at 0.72 eV.", "F₂ and N₂ are taken as no richer than at 1000 K and 1 bar, and all else is at 0 K. With the Fermi level less than 0.57 eV below the conduction-band bottom its energy is below zero, so it would form until it had pushed the Fermi level back.", "Another form of this crystal is 2 meV per atom lower, so this one may be unstable to a distortion that this supercell can't hold."]}, "run_times": {"this_property": ["Our DFT code, r²SCAN single point, 6 runs: from 6 s (16 atoms, 3×3×3 k-mesh) to 2.5 min (64 atoms, 1 k-point, spin-polarised, charged cell) on 4 vCPUs, summing to 6.2 min.", "Our DFT code, HSE06 single point with band energies (16 atoms, 3×3×3 k-mesh, bands at 2 k-points): 37 s on 16 vCPUs (AMD EPYC).", "Our DFT code, r²SCAN single point with band energies, 2 runs (16 atoms, 4×4×4 k-mesh): 8 s (bands at 14 k-points) and 9 s (bands at 4 k-points) on 4 vCPUs.", "Our DFT code, r²SCAN DFPT Γ-point phonons, permittivity and Born charges with their ground state (16 atoms, 4×4×4 k-mesh, further k-points of its own for the field's response): 23 s on 16 vCPUs (AMD EPYC).", "pydefect, finite-size charge corrections, 11 runs: 2 to 9 s each on 4 vCPUs, summing to 49 s.", "Its runs, timed or not, include those on the perfect crystal, and any on an element, but not those behind its hull of competing phases."]}}